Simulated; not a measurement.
{"formula": "Mg14HfBi", "space_group": "P-6m2", "property": "relaxed structure and formation energy", "method": {"name": "r²SCAN", "program": "dft", "known_error": "On alloys and other crystals with few anions or none in our tests, it missed measured formation enthalpies by 0.05 eV per atom and volumes by 1.5% on average. Its competing phases and elements may have used any of our builds. Put on one zero, their energies agreed within 0.13 meV per atom in nine of ten, but about one magnetic run in fifty ended in another state."}, "notes": ["A learned potential took the relaxation's first steps, and DFT finished it. No distortion of lower symmetry was looked for, except any that an order of spins or orbitals brings, so the crystal may be unstable against one.", "The values with spin–orbit coupling rest on a further run, with no atom moved. All the others leave it out.", "The hull is built from a list of measured and predicted phases of these elements, in the same method. Most of those were relaxed by a learned potential and then loosely by DFT, which in a few left the potential's cell as it was.", "In our tests the cohesive energies of 22 transition metals missed by 0.4 eV per atom on average, and a compound carries its elements' errors in proportion.", "Without spin–orbit coupling, which lowers free atoms of Tl, Pb, Bi and Po, the cohesive energy is too high.", "The states at the Fermi level are averaged over about 0.1 eV.", "A label such as Mg1 counts that element's sites, in the structure's order.", "The formation energy is relative to hcp Mg, hcp Hf and rhombohedral Bi.", "The relaxed crystal is itself among the listed phases, one from the Materials Project."], "structure": {"cell": {"a": 6.39, "c": 10.302}, "sites": [["Mg", "2g", 0, 0, 0.243], ["Mg", "3j", 0.8301, 0.1699, 0], ["Mg", "3k", 0.8347, 0.1653, 0.5], ["Mg", "6n", 0.497, 0.503, 0.2447], ["Hf", "1c", "1/3", "2/3", 0], ["Bi", "1d", "1/3", "2/3", 0.5]], "relaxed_in": "r²SCAN", "before_relaxation": {"source": "a calculated one from the Alexandria database", "space_group": "P-6m2", "cell": {"a": 6.433, "c": 10.341}, "sites": [["Mg", "2g", 0, 0, 0.2449], ["Mg", "3j", 0.8305, 0.1695, 0], ["Mg", "3k", 0.8345, 0.1655, 0.5], ["Mg", "6n", 0.4971, 0.5029, 0.2439], ["Hf", "1c", "1/3", "2/3", 0], ["Bi", "1d", "1/3", "2/3", 0.5]]}}, "values": {"formation_energy_eV_per_atom": 0.02, "energy_above_hull_meV_per_atom": 78, "cohesive_energy_eV_per_atom": 2.02, "band_gap_eV": 0.0, "states_at_fermi_level_per_eV_per_atom": 0.51, "unenhanced_sommerfeld_coefficient_mJ_per_K2_per_mol_of_atoms": 1.2, "density_g_per_cm3": 3.32, "volume_Å3_per_atom": 22.77, "magnetic_order": "none", "formation_energy_with_spin_orbit_eV_per_atom": 0.024, "band_gap_with_spin_orbit_eV": 0.0, "states_at_fermi_level_with_spin_orbit_per_eV_per_atom": 0.49, "dimensions_of_bonding": 3, "is_polar": false, "nearest_neighbours_Å": {"Mg–Hf": 3.1, "Mg–Mg": 3.12, "Mg–Bi": 3.19}, "neighbours": {"Mg1": "12 Mg (3 at 3.13, 6 at 3.20 and 3 at 3.22 Å) [anticuboctahedron]", "Mg2": "10 Mg (4 at 3.12, 4 at 3.13 and 2 at 3.26 Å) and 2 Hf at 3.20 Å [anticuboctahedron]", "Mg3": "10 Mg (2 at 3.17, 4 at 3.22 and 4 at 3.23 Å) and 2 Bi at 3.20 Å [anticuboctahedron]", "Mg4": "1 Hf at 3.10 Å, 10 Mg at 3.12 to 3.25 Å and 1 Bi at 3.19 Å [anticuboctahedron]", "Hf": "12 Mg (6 at 3.10 and 6 at 3.20 Å) [anticuboctahedron]", "Bi": "12 Mg (6 at 3.19 and 6 at 3.20 Å) [anticuboctahedron]"}, "lowest_mixture_of_other_formulas": [{"formula": "Mg", "share_of_atoms": 0.812}, {"formula": "MgHfBi", "space_group": "P4/nmm", "share_of_atoms": 0.188, "formation_energy_eV_per_atom": -0.31, "structure_is_from": "our own calculations"}], "energy_above_that_mixture_meV_per_atom": 78}, "notes_on_the_results": {"notes": ["Another structure of this formula, one from the Materials Project in space group Amm2, lies 2 meV per atom above the crystal, which counts as a tie, and has nearly the same volume.", "No lower state came from starting with parallel or opposed spins."]}, "run_times": {"relaxation_and_ground_state": ["The learned potential PET-MAD, first guess at the structure, which DFT may not use (16 atoms): 11 s on 4 vCPUs (AMD EPYC).", "r²SCAN single point, 4 runs (16 atoms): from 30 s (144 k-points, light settings) to 77 s (144 k-points, spin-polarised, light settings) on 4 vCPUs (Intel Xeon), summing to 3.9 min.", "r²SCAN single point, 4 runs: from 19 s to 33 s (both of those: 32 atoms, 72 k-points, spin-polarised, light settings) on 16 vCPUs (Intel Xeon), summing to 1.7 min.", "r²SCAN relaxation, 2 runs (16 atoms, 4 steps): 18 s (144 k-points) and 33 s (847 k-points) on 16 vCPUs (Intel Xeon).", "r²SCAN single point with band energies (16 atoms, 144 k-points, bands at 88 k-points): 19 s on 16 vCPUs (Intel Xeon).", "r²SCAN single point with density of states (16 atoms, 75 k-points, 600-point k-mesh for the density of states): 14 s on 16 vCPUs (Intel Xeon).", "r²SCAN+SOC single point with density of states (16 atoms, 75 k-points, 600-point k-mesh for the density of states): 31 s on 16 vCPUs (Intel Xeon).", "Together these used 74 vCPU-minutes."]}}